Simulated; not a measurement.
{"fragment": "NH2", "formula": "H2N", "face": "NiAl(100)", "about": "Part of a network of reactions for the thermal atomic layer deposition of NiAl on itself. The slab was cut from the crystal at rev-vdW-DF2's lattice (a = 2.881 Å), and is 8.6 Å thick, with its lowest 57% of atoms held and Al outermost. In rev-vdW-DF2 its surface energy is 26% above that of the lowest face that was tried, (110), at chemical potentials midway between those of the film's equilibria with its two neighbouring solids. In rev-vdW-DF2's tests of this slab with Cl, CO and an adatom, a finer k-mesh than the energies' moved an energy of adsorption by up to 0.02 eV (1.4%), a wider cell (where the site was the same) by 0.007 eV (0.4%), and more held layers by 0.03 eV (1.9%), where the percentages are of those energies' mean size.", "method": "Plane-wave PAW DFT. rev-vdW-DF2 made the structures and vibrations, from starts that learned potentials proposed, and r²SCAN+rVV10, optB88-vdW and RPBE are single points on those structures. optB88-vdW is close kin to rev-vdW-DF2, so their agreement shows little, and RPBE has no dispersion, so it binds large fragments too weakly. A star marks what is adsorbed. Each fragment is alone in its cell on a clean face, where a film that grows is crowded and rough. Energies are electronic, with no zero-point energy unless they say so. The slab is Al48Ni36, with its lowest 48 atoms held, in a cell of 1.00 nm² by 25 Å, with a dipole correction. Its k-mesh is 2×2 shifted for structures and 3×3 shifted for energies, which are extrapolated from a Gaussian smearing of 0.2 eV. Each energy had a search for lower electronic states. rev-vdW-DF2's also tested for a magnet, and the other methods have spin only where it found one. Free molecules and solids were relaxed in rev-vdW-DF2 too, in cells and meshes of their own, and each method has one cutoff for them and the slab. Atoms count as bonded within 1.22 times the sum of their covalent radii plus 0.1 Å, and hollows of different stacking aren't told apart. Wavenumbers are with the slab held still, so by the reduced mass the stretch of a bond to one of its atoms is too low, by up to about half where that atom is much the lighter.", "search": "The learned potential PET-MAD relaxed 32 starts, which were made by docking it at random sites. It then tried 16 changes to the lowest. Another learned potential relaxed 96 more starts. DFT relaxed 2 of the proposed structures.", "known_errors": ["Against 9 binding energies of H, O and small molecules on Ru, Rh and Ir, derived from measurements, the mean absolute error was 0.33 eV (29% of the mean size) in rev-vdW-DF2, 0.49 (43%) in r²SCAN+rVV10, 0.33 (29%) in optB88-vdW and 0.29 (25%) in RPBE. In rev-vdW-DF2, all of them were too strong. RPBE's error is mostly that of NH₃ and two alkanes, which it binds too weakly or not at all. In rev-vdW-DF2, 7 differences between them of over 0.2 eV (0.61 on average) were 25% off, and 100% had the right sign. So rev-vdW-DF2 missed our pass mark (0.2 eV and 25%, with differences under 50% off and 85% right in sign). Trends between faces are barely tested. No measured case had a halogen, a precursor or a large ligand, or was on Mo or a compound.", "A random 75 early fragments were searched again, about three times as hard and from another seed. In rev-vdW-DF2 that found a state over 0.1 eV lower (3% of a mean formation energy) in 6 of them, by at most 0.8 eV. The larger ones among them had had about 50 to 65 starts on PET-MAD, where later ones have 112."], "formation_energy_eV": {"reaction": "NH3(g) → NH2* + 0.5 H2(g)", "rev-vdW-DF2": -1.77, "r²SCAN+rVV10": -1.9, "optB88-vdW": -1.84, "RPBE": -1.36, "range": "0.54 eV, 31% of their mean size (0.13 eV without RPBE)", "signs": "agree"}, "in_rev-vdW-DF2": {"bonded": "N to 2 Al", "bonds_to_the_slab_Å": {"N1–Al(s)": [2.0, 2.0]}, "own_bonds_Å": {"N1–H2": 1.03, "N1–H3": 1.03}, "bader_charge_e": -0.89, "bader_charges_e": {"N1": -1.6, "H2": 0.35, "H3": 0.35}, "work_function_eV": {"clean": 4.22, "with_it": 3.86}, "largest_move_of_a_slab_atom_Å": 0.14, "wavenumbers_cm-1": "191 313 451 584 804 807 1471 3291 3382", "poses_and_their_eV_above_it_on_the_structures_mesh": [["N to 2 Al", 0.0], ["N to 1 Al", 0.77]], "structure_Å": "N1 0.00 0.00 1.52; H2 0.70 -0.46 2.12; H3 -0.70 0.46 2.12; Al(s) -0.75 -1.13 0.05; Al(s) 0.75 1.13 0.05"}, "run_times": ["a search for a fragment's poses with the learned potential PET-MAD (87 atoms): 81 s on 16 vCPUs (AMD EPYC).", "relaxations with a learned potential, and not DFT (87 atoms): 6 s on one shared H100.", "rev-vdW-DF2 relaxation of a slab, 3 runs (84 to 87 atoms): 50 to 138 s each on 16 vCPUs (AMD EPYC, Intel Xeon).", "rev-vdW-DF2 single point on a slab, with a search for lower electronic states, 3 runs (84 to 87 atoms): 25 to 516 s each on 16 vCPUs (AMD EPYC, Intel Xeon).", "r²SCAN+rVV10 single point on a slab, with a search for lower electronic states, 2 runs (84 to 87 atoms): 185 to 214 s each on 16 vCPUs (Intel Xeon).", "optB88-vdW single point on a slab, with a search for lower electronic states, 2 runs (84 to 87 atoms): 37 to 93 s each on 16 vCPUs (AMD EPYC, Intel Xeon).", "RPBE single point on a slab, with a search for lower electronic states, 2 runs (84 to 87 atoms): 32 to 58 s each on 16 vCPUs (AMD EPYC, Intel Xeon).", "rev-vdW-DF2 force constants of an adsorbate by finite differences in the DFT code (87 atoms): 203 s on 16 vCPUs (AMD EPYC)."]}